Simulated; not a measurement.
{"formula": "C10H8Br2N2Zn", "space_group": "C2/c", "property": "refractive index and optical absorption", "method": {"name": "r²SCAN+rVV10 by independent particles, moved to HSE06's gap, without excitons, local fields, phonons or spin–orbit coupling", "program": "dft", "known_error": "In our tests on three crystals of molecules or rare-gas atoms the refractive index was 6 to 9% too high, partly because their relaxed cells are denser than the measured ones."}, "notes": ["Local fields, which are strong in a molecule or a molecular ion, would lower the index most along its bonds, and can halve the birefringence.", "The onsets rest on HSE06's gap, which is too narrow in such crystals, and leave out excitons, which lower a real edge and so take back much of that error, or reverse it. In our two tests, that gap lay 0.3 and 0.4 eV above the measured edge of absorption.", "Coordinates of k are in the reciprocal axes of the conventional cell.", "The remaining notes are on the crystal's structure and ground state.", "In a crystal of molecules, the gap in r²SCAN+rVV10 was typically 35 to 45% narrower than by G₀W₀ in our tests."], "values": {"refractive_index_at_long_wavelengths": 1.83, "electronic_permittivity": 3.34, "refractive_index_at_589_nm": 1.89, "refractive_index_at_589_nm_by_polarisation": {"at 24° from c": 1.64, "along b": 1.93, "at 13° from a": 2.08}, "birefringence_at_long_wavelengths": 0.359, "birefringence_at_589_nm": 0.433, "abbe_number": 17, "onset_of_direct_absorption_at_1_per_μm_eV": 3.91, "onset_above_band_gap_eV": 0.33, "onset_of_direct_absorption_at_10_per_μm_eV": 4.0, "direct_absorption_at_589_nm_per_μm": 0, "efficiency_of_an_ideal_solar_cell_0.5_μm_thick_by_direct_absorption_percent": 0.4}, "structure": {"cell": {"a": 10.81, "b": 14.247, "c": 7.606, "beta": 100.88}, "sites": [["N", "8f", 0.1183, 0.0935, 0.2247], ["H", "8f", 0.0884, 0.1418, 0.7222], ["H", "8f", 0.1023, 0.4705, 0.8663], ["H", "8f", 0.1953, 0.3706, 0.3409], ["H", "8f", 0.2285, 0.33, 0.8198], ["Zn", "4e", 0, 0.202, 0.25], ["C", "8f", 0.0653, 0.0083, 0.2344], ["C", "8f", 0.131, 0.0736, 0.7138], ["C", "8f", 0.1954, 0.4789, 0.8354], ["C", "8f", 0.2344, 0.0999, 0.1895], ["C", "8f", 0.248, 0.4332, 0.3218], ["Br", "8f", 0.0068, 0.2951, 0.5065]], "relaxed_in": "r²SCAN+rVV10", "starting_structure": "a measured one from the Crystallography Open Database"}, "ground_state": {"method": "r²SCAN+rVV10", "program": "dft", "energy_above_hull_meV_per_atom": 196, "magnetic_order": "none"}, "notes_on_the_results": {"notes": ["Every transition is moved up by 0.83 eV, which makes the least direct gap 3.58 eV, as in HSE06. That is also its band gap.", "The transition across r²SCAN+rVV10's least direct gap, at the zone-boundary point k = (0, 1, 0), is forbidden or nearly so: its Kane energy 2|p|²/m is under 0.01 eV. The first transition at that point whose mean Kane energy is 1 eV or more lies 0.89 eV higher.", "Direct absorption that is under 1 per μm, but can still matter in a thick piece, begins at the least direct gap of 3.58 eV.", "Some polarisation reaches 1 per μm at 3.71 eV, and at 4.07 eV all of them do, a spread of 0.36 eV. The first polarisation lies along b and the last perpendicular to the ab plane, 90° apart. In between, the strongest absorption falls back to 1.1 per μm, at 3.88 eV.", "Up to 11 eV, the mean ε₂, smoothed by 0.1 eV, has peaks of 3.4 at 4.6 eV, 2.3 at 5.4 eV, 4.6 at 6.6 eV and 2.4 at 8.1 eV.", "The remaining notes are on the crystal's structure and ground state.", "Its volume ends 6% smaller than in the measured structure from which it began. The calculation leaves out thermal and zero-point expansion."]}, "run_times": {"this_property": ["HSE06 single point with band energies (46 atoms, 3×3×3 k-mesh, bands at 5 k-points): 22 s on 32 vCPUs (AMD EPYC).", "r²SCAN+rVV10 single point with independent-particle optics (46 atoms, 30 k-points, 15-point k-mesh for the optics, 212 bands, k·p interpolation between the k-points): 53 s on 16 vCPUs (Intel Xeon).", "r²SCAN+rVV10 single point with independent-particle optics (46 atoms, 30 k-points, 1 k-point for the optics, 69 empty bands): 23 s on 16 vCPUs (AMD EPYC).", "Together these used 32 vCPU-minutes."]}}